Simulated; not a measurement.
{"title": "On AlN(0001), with three F for every four top Al atoms, BCl₃ hands one Cl to one Al atom, and leaves with one of the surface's halogen atoms", "sort": "barrier of a ligand exchange", "process": "A model of a step in thermal atomic layer etching. Materials and reagents are varied systematically, so this pair needn't be a known or workable etch.", "equation": "F* + BCl₃ → Cl* + BFCl₂", "notation": "A star marks what is bound to the surface. Each gas is the one written molecule, though some would condense or form dimers, as those of Al and Ga do strongly.", "surface": "AlN(0001), with three F for every four top Al atoms. The reacting atom is one of the top Al atoms, chosen for its bonds to F. It starts with 3 N and 3 F as neighbours, of which no F is terminal. Only paths that hand the ligand to that atom were searched.", "series": [{"series": "On fluorides and fluorinated surfaces, BCl₃ hands one Cl to a metal atom, and leaves with one of the surface's halogen atoms", "what_changes": "the surface", "here": "AlN(0001), with three F for every four top Al atoms"}, {"series": "On AlN(0001), with three F for every four top Al atoms, a reagent hands one Cl to one Al atom, and leaves with one of the surface's halogen atoms", "what_changes": "the reagent", "here": "BCl₃"}, {"series": "On AlN(0001), with three F for every four top Al atoms, MCl₃ hands one Cl to one Al atom, and leaves with one of the surface's halogen atoms", "what_changes": "the central atom M", "here": "B"}, {"series": "On AlN(0001), with three F for every four top Al atoms, a compound of B hands one Cl to one Al atom, and leaves with one of the surface's halogen atoms", "what_changes": "the ligands that stay", "here": "BCl₃"}, {"series": "On AlN(0001), with three F for every four top Al atoms, BCl₃ hands one Cl after another to one Al atom", "what_changes": "the number that the atom has already", "here": 0}, {"series": "On AlN(0001), with three F for every four top Al atoms, BL₃ hands one L to one Al atom, and leaves with one of the surface's halogen atoms", "what_changes": "the ligand L", "here": "Cl"}], "method": {"slab": "The slab was cut from the bulk crystal, with 4 bilayers, and H on three in four of the back's N atoms, which fills its bands. The lowest 2 bilayers and those H are held. A search with a learned potential then led to a lower form of its top, which DFT confirmed and relaxed. For this record DFT relaxed all but the 76 held atoms of the slab's 152 (Al₆₄N₆₄H₁₂F₁₂), in a periodic cell of 12.42 by 12.42 Å at 120° (1.33 nm²) that is 27.5 Å high.", "dft": "Plane-wave PAW DFT, with a cutoff of 570 eV (around which the plane waves fade out), a 2×2 mesh of k-points shifted from Γ by 0.5 and 0.5 of a step, Gaussian smearing of 0.02 eV and a dipole correction. Each gas is one molecule in a box, at the same cutoff. Structures were converged on r²SCAN+rVV10's own forces, to 0.03 eV/Å unless a doubt says otherwise, by our optimiser, in which a learned potential only chooses the next point. Each energy is then a single point with a search for lower electronic states, magnetic ones included. The values in HSE06-D3(BJ), rev-vdW-DF2, RPBE and ωB97M-V are such single points on r²SCAN+rVV10's structures, and not those methods' own minima or saddles. RPBE has no dispersion term, so can put a state that dispersion binds, as it does a large adsorbed molecule, far too high.", "search": "Paths were searched with the potential PET-MAD (PET-MAD-S 1.6, learned from r²SCAN without spin), with D3(BJ) added. From 48 choices of reacting atoms it relaxed 224 poses with the bonds half made, tried to climb from 44 of them to saddles, and drove the bonds from 20 other starts, and found 44 paths, repeats included. The choices were of these sorts: B goes to a bridging F of the same Al atom; B goes to a bridging F that isn't bonded to that Al atom; B goes to a terminal F that isn't bonded to that Al atom. 6 of the lowest paths were then tried in DFT. The record gives one that runs downhill from the gas if there is one, and otherwise the lowest, preferring those without side reactions. Each saddle has a negative curvature in DFT, and was followed down on both sides. A lower path, or another reaction altogether, may exist. Where a path's products lie above its saddle, it was ranked mostly by their energy in the potential. The chosen path began with the reagent's centre already on the anion, so DFT also sought the way there, by drawing that bond apart. The potential also searched for deeper bound states, from about 30 starts in which the ligand had already passed.", "zero_point_terms": "They are harmonic, from the vibrations of 14 atoms at and around the reacting bonds, with all the others held.", "warnings": "The optimiser's points go through the program's interface for dynamics, which can warn of a trajectory's energy whenever the search jumps to an unrelated structure. A real change of electronic state at a given structure shows against its single point, and is then listed as a doubt."}, "known_errors": ["This sort missed our check against the temperatures at which chlorosilanes begin to exchange Cl for F on fluoride powders, which tests only an order. Over 14 cases, the path's highest point over the free reagent in r²SCAN+rVV10 put 16 of 22 like pairs (73%) in the measured order, where the mark was 75% and chance gives 50%. No other reagent or sort of surface was tested. Si(CH₃)₄, which doesn't react, lay above SiCl₄ on 5 of the 5 fluorides that have both values, where the mark was 5 of 6. No single step's measured barrier was found.", "A search with twice the effort and another seed led DFT to a highest saddle or a product over 0.1 eV lower in 8 of 28 repeated cases (by up to 1.19 eV), and to another sort of outcome in 3. On bare oxides alone, it found a lower one in 4 of 7. A finer k-mesh changed 14 cases' energies by 0.003 eV on average (0.4% of their mean size), and by at most 0.01.", "Molecules and crystals passed our check of the changes between like cases, against measured or tabulated enthalpies, which include the vibrations that these energies lack. r²SCAN+rVV10's mean errors, with their shares of the enthalpies' mean size, were 0.17 eV (5%) for 19 sublimations of halides, 0.10 eV (9%) for 13 gaseous dimers and adducts, 0.31 eV (33%) for 9 gas reactions that each exchange two to four F for Cl (half of it from InF₃ alone) and 0.33 eV (35%) for 4 reactions that form gaseous acetylacetonates. In the first two groups its values mostly lie above the enthalpies. On r²SCAN+rVV10's structures the four shares were 4, 8, 50 and 52% in HSE06-D3(BJ); 11, 10, 39 and 46% in rev-vdW-DF2; 43, 42, 41 and 53% in RPBE; 4, 5, 35 and 24% in ωB97M-V.", "Energies are electronic ones, extrapolated to no smearing, with no zero-point, thermal or entropy terms and no spin–orbit coupling. They hold for this slab and coverage, and the slab's size wasn't varied for this case."], "doubts": ["Some of these results are doubtful; see the notes after them."], "reacting_bonds": {"site_and_mechanism": "B goes to a bridging F of the same Al atom", "bonds_to_form": ["Cl154–Al123", "B153–F141"], "bonds_to_break": ["B153–Cl154"], "bonds_free_to_break_or_stay": ["F141–Al117", "F141–Al123"]}, "outcome": "One saddle was found on the path. This path's largest rise is from the path's end to the products apart. Off this path, a larger rise is the leaving molecule's desorption (with any later settling of the surface), after the exchange, from the most strongly bound state that a separate search found.", "values": [{"quantity": "barrier", "definition": "The energy of the saddle less that of the adsorbed complex. The path itself starts 0.13 eV above the latter, and no barrier between those two was calculated.", "eV": {"r²SCAN+rVV10": 0.51, "HSE06-D3(BJ)": 0.59, "rev-vdW-DF2": 0.55, "RPBE": 0.61, "ωB97M-V": 0.47}, "agreement": "The slab's 4 methods with dispersion span 0.12 eV, or 24% of r²SCAN+rVV10's value.", "zero_point_term_to_add_eV": {"r²SCAN+rVV10": 0.01}}, {"quantity": "saddle's energy from the gas", "definition": "The energy of the saddle less that of the reactants apart. It's negative where the saddle lies below the gas's level.", "eV": {"r²SCAN+rVV10": -1.71, "HSE06-D3(BJ)": -1.77, "rev-vdW-DF2": -1.27, "RPBE": -0.1, "ωB97M-V": -1.68}, "agreement": "The slab's 4 methods with dispersion agree on the sign, and span 0.50 eV, or 29% of r²SCAN+rVV10's value. RPBE, without dispersion, has the same sign as r²SCAN+rVV10.", "zero_point_term_to_add_eV": {"r²SCAN+rVV10": 0.06}}, {"quantity": "reverse barrier", "definition": "The energy of the saddle less that of the path's end.", "eV": {"r²SCAN+rVV10": 0.69, "HSE06-D3(BJ)": 0.73, "rev-vdW-DF2": 0.62, "RPBE": 0.58, "ωB97M-V": 0.71}, "agreement": "The slab's 4 methods with dispersion span 0.11 eV, or 16% of r²SCAN+rVV10's value.", "zero_point_term_to_add_eV": {"r²SCAN+rVV10": -0.02}}, {"quantity": "largest rise", "definition": "Each method's own largest rise from one state to a later one, between the reactants and the products, among the path's states that it calculated. In r²SCAN+rVV10 it's from the path's end to the products apart.", "eV": {"r²SCAN+rVV10": 1.83, "HSE06-D3(BJ)": 1.78, "rev-vdW-DF2": 1.41, "RPBE": 0.61, "ωB97M-V": 1.8}, "agreement": "The slab's 4 methods with dispersion span 0.42 eV, or 23% of r²SCAN+rVV10's value.", "zero_point_term_to_add_eV": {"r²SCAN+rVV10": -0.05}}, {"quantity": "adsorption energy", "definition": "The energy of the adsorbed complex less that of the reactants apart. It's negative where the gas binds. That state is a chemically bound adduct, with B153–F143 formed. Only places near the reacting sites were searched.", "eV": {"r²SCAN+rVV10": -2.22, "HSE06-D3(BJ)": -2.37, "rev-vdW-DF2": -1.83, "RPBE": -0.71, "ωB97M-V": -2.16}, "agreement": "The slab's 4 methods with dispersion agree on the sign, and span 0.54 eV, or 24% of r²SCAN+rVV10's value. RPBE, without dispersion, has the same sign as r²SCAN+rVV10.", "zero_point_term_to_add_eV": {"r²SCAN+rVV10": 0.05}}, {"quantity": "reaction energy", "definition": "The energy of the products apart less that of the reactants apart. It's negative where the step releases energy. The surface after was relaxed from this path's end, and may not be in its lowest form.", "eV": {"r²SCAN+rVV10": -0.56, "HSE06-D3(BJ)": -0.72, "rev-vdW-DF2": -0.49, "RPBE": -0.36, "ωB97M-V": -0.59}, "agreement": "The slab's 4 methods with dispersion agree on the sign, and span 0.23 eV, or 41% of r²SCAN+rVV10's value. RPBE, without dispersion, has the same sign as r²SCAN+rVV10.", "zero_point_term_to_add_eV": {"r²SCAN+rVV10": 0.02}}, {"quantity": "reaction energy before anything leaves", "definition": "The energy of the path's end less that of the reactants apart.", "eV": {"r²SCAN+rVV10": -2.39, "HSE06-D3(BJ)": -2.51, "rev-vdW-DF2": -1.9, "RPBE": -0.68, "ωB97M-V": -2.4}, "agreement": "The slab's 4 methods with dispersion agree on the sign, and span 0.61 eV, or 26% of r²SCAN+rVV10's value. RPBE, without dispersion, has the same sign as r²SCAN+rVV10.", "zero_point_term_to_add_eV": {"r²SCAN+rVV10": 0.07}}, {"quantity": "desorption energy of what leaves", "definition": "The energy of the products apart less that of the path's end. It includes the surface's relaxation afterwards, and no barrier to it was searched for.", "eV": {"r²SCAN+rVV10": 1.83, "HSE06-D3(BJ)": 1.78, "rev-vdW-DF2": 1.41, "RPBE": 0.32, "ωB97M-V": 1.8}, "agreement": "The slab's 4 methods with dispersion agree on the sign, and span 0.42 eV, or 23% of r²SCAN+rVV10's value. RPBE, without dispersion, has the same sign as r²SCAN+rVV10.", "zero_point_term_to_add_eV": {"r²SCAN+rVV10": -0.05}}, {"quantity": "reaction energy once the surface has settled", "definition": "The same equation's energy, with the surface after in the lowest form that a separate search found for the ligand on that atom. It was relaxed by DFT, at a cutoff of 570 eV throughout, and no path to it was calculated. This record's doubts don't cover that form. In that form, 5 of the surface's own F have gone to new sites, and that state's energy includes this, on which the methods can differ much.", "eV": {"r²SCAN+rVV10": -0.63, "rev-vdW-DF2": -0.57, "RPBE": -0.41, "HSE06-D3(BJ)": -0.76, "ωB97M-V": -0.68}, "agreement": "The slab's 4 methods with dispersion agree on the sign, and span 0.19 eV, or 30% of r²SCAN+rVV10's value. RPBE, without dispersion, has the same sign as r²SCAN+rVV10."}, {"quantity": "energy of the deepest bound state that a separate search found", "definition": "From the reactants apart. The potential proposed it, and DFT relaxed it. The way into it wasn't calculated. In it the exchange is done, and the molecule that is to leave is still adsorbed. It has the bonds Al113–Cl154 2.42, Al117–Cl154 2.47, Al118–F142 1.87, Al123–Cl154 2.60, Al128–Cl156 2.31, F141–B153 1.46, F142–B153 1.47, B153–Cl155 1.74 and B153–Cl156 1.90 Å.", "eV": {"r²SCAN+rVV10": -2.76, "HSE06-D3(BJ)": -2.95, "rev-vdW-DF2": -2.3, "RPBE": -1.16, "ωB97M-V": -2.73}, "agreement": "The slab's 4 methods with dispersion agree on the sign, and span 0.65 eV, or 24% of r²SCAN+rVV10's value. RPBE, without dispersion, has the same sign as r²SCAN+rVV10."}, {"quantity": "rise from that state", "definition": "The energy of the leaving gas and the surface after the step, less that state's. It is the leaving molecule's desorption (with any later settling of the surface), after the exchange, from the most strongly bound state that a separate search found. It matters only if the molecule reaches that state. The other values count from the path's own states.", "eV": {"r²SCAN+rVV10": 2.2, "HSE06-D3(BJ)": 2.22, "rev-vdW-DF2": 1.81, "RPBE": 0.8, "ωB97M-V": 2.14}, "agreement": "The slab's 4 methods with dispersion span 0.41 eV, or 19% of r²SCAN+rVV10's value."}], "rate_constants": {"about": "log₁₀ of rates in s⁻¹ over one saddle at one site, by harmonic transition-state theory. Each takes its method's energies, and r²SCAN+rVV10's quantum vibrations of the atoms that the zero-point terms cover, with those under 50 cm⁻¹ raised to that. The spread is that of the methods with dispersion. It isn't the whole error, since tunnelling, other paths, anharmonic motion and the other atoms' entropy are left out. None is given where a barrier is too low for the theory, or from a molecule that the method binds by under 3kT. They haven't been checked against measurements, and aren't rates of growth or etching.", "tables": [{"of": "From the adsorbed complex over the saddle. The molecule can desorb instead, so this doesn't rank gases by how readily they react. The products lie above this saddle, so the whole step can be far slower.", "rates": [{"celsius": 150, "log10_per_second": {"r²SCAN+rVV10": 7.1, "HSE06-D3(BJ)": 6.1, "rev-vdW-DF2": 6.5, "RPBE": 5.9, "ωB97M-V": 7.5}, "spread_in_decades": 1.4}, {"celsius": 250, "log10_per_second": {"r²SCAN+rVV10": 8.3, "HSE06-D3(BJ)": 7.5, "rev-vdW-DF2": 7.8, "RPBE": 7.3, "ωB97M-V": 8.6}, "spread_in_decades": 1.1}, {"celsius": 350, "log10_per_second": {"r²SCAN+rVV10": 9.1, "HSE06-D3(BJ)": 8.4, "rev-vdW-DF2": 8.7, "RPBE": 8.3, "ωB97M-V": 9.4}, "spread_in_decades": 1.0}]}, {"of": "Backwards from the path's end over the saddle. The molecule can desorb instead, so this doesn't rank gases by how readily they react.", "rates": [{"celsius": 150, "log10_per_second": {"r²SCAN+rVV10": 4.9, "HSE06-D3(BJ)": 4.4, "rev-vdW-DF2": 5.7, "RPBE": 6.2, "ωB97M-V": 4.6}, "spread_in_decades": 1.3}, {"celsius": 250, "log10_per_second": {"r²SCAN+rVV10": 6.5, "HSE06-D3(BJ)": 6.0, "rev-vdW-DF2": 7.1, "RPBE": 7.5, "ωB97M-V": 6.3}, "spread_in_decades": 1.1}, {"celsius": 350, "log10_per_second": {"r²SCAN+rVV10": 7.6, "HSE06-D3(BJ)": 7.2, "rev-vdW-DF2": 8.1, "RPBE": 8.4, "ωB97M-V": 7.4}, "spread_in_decades": 0.9}]}]}, "notes": ["The bond B153–F141 is already made at the path's start, so the reagent is chemically bound there. Any barrier on the way into that adduct is unknown."], "states": {"about": "All of these are r²SCAN+rVV10's, unless a key names another method. An atom's number is its place in the cell, and a bonded neighbour is any atom within about 1.3 times the sum of the covalent radii, which at a saddle can be a mere contact. Energies count from the surface before the step, with any arriving gas far away. An imaginary wavenumber is from DFT's curvature along a direction that the optimiser's model gave, so its size is a lower limit. Stiff vibrations are the harmonic ones above 1300 cm⁻¹, of the atoms around the reacting bonds alone. A slab's gap and edges are those of the whole thin slab at its k-points, surface states and underside included, so they aren't the material's own. Those points omit Γ, so they can overstate even the slab's gap, and serve only to compare states. Where a molecule has no bound empty level, its LUMO is a state of its box. The dipole is the whole cell's, and is positive where its positive end is on top.", "in_order": [{"state": "the surface before the step", "is": "a minimum", "lengths_Å": {"F141–Al117": 1.87, "F141–Al123": 2.03}, "bonded_neighbours_Å": {"Al117": "N107 1.85, N97 1.88, N101 1.96, F141 1.87", "Al123": "N107 1.96, N109 1.96, N102 1.96, F149 2.02, F147 2.03, F141 2.03", "F141": "Al117 1.87, Al123 2.03"}, "bader_charges_e": {"Al117": 2.52, "Al123": 2.57, "F141": -0.91}, "gap_eV": {"r²SCAN+rVV10": 3.6, "HSE06-D3(BJ)": 4.09}, "band_edges_from_the_vacuum_eV": {"r²SCAN+rVV10": {"highest_filled": -8.65, "lowest_empty": -5.05}, "HSE06-D3(BJ)": {"highest_filled": -9.32, "lowest_empty": -5.23}}, "dipole_e_Å": -3.21}, {"state": "the arriving gas", "is": "a molecule of BCl₃", "lengths_Å": {"B153–Cl154": 1.74}, "bonded_neighbours_Å": {"B153": "Cl154 1.74, Cl155 1.74, Cl156 1.74", "Cl154": "B153 1.74"}, "bader_charges_e": {"B153": 2.12, "Cl154": -0.71}, "homo_lumo_gap_eV": {"r²SCAN+rVV10": 5.6, "HSE06-D3(BJ)": 6.52}}, {"state": "the adsorbed complex", "is": "a minimum off the path, the lowest that was found with the gas whole, which may lie at another site", "energy_eV": -2.22, "lengths_Å": {"B153–Cl154": 1.9, "B153–F143": 1.46, "Cl154–Al119": 2.3}, "bonded_neighbours_Å": {"Al119": "N105 1.87, N99 1.88, N103 1.88, Cl154 2.30", "F143": "B153 1.46, Al113 1.86", "B153": "F143 1.46, Cl156 1.74, Cl154 1.90, Cl155 1.93", "Cl154": "B153 1.90, Al119 2.30"}, "bader_charges_e": {"Al119": 2.48, "F143": -0.9, "B153": 2.17, "Cl154": -0.72, "sum over the atoms from the gas": 0.05}, "gap_eV": {"r²SCAN+rVV10": 3.62, "HSE06-D3(BJ)": 4.11}, "dipole_e_Å": -3.37, "other_bonds_since_the_reactants": "Al118–F149, Al119–Cl154, Al125–Cl155 and F143–B153 formed, and Al118–F142, Al119–F143, Al123–F149 and Al125–F149 parted"}, {"state": "the path's start", "is": "a minimum", "energy_eV": -2.08, "lengths_Å": {"Cl154–Al123": 2.33, "B153–F141": 1.46, "B153–Cl154": 1.93, "F141–Al117": 1.86, "F141–Al123": 3.39}, "other_bonds_since_the_reactants": "Al113–Cl155 and Al118–F148 formed, and Al113–F143, Al123–F147 and Al123–F149 parted"}, {"state": "the saddle", "is": "a saddle", "energy_eV": -1.71, "lengths_Å": {"Cl154–Al123": 2.16, "B153–F141": 1.38, "B153–Cl154": 2.84, "F141–Al117": 1.93, "F141–Al123": 3.51}, "angles_deg": {"B153–Cl154–Al123": 102, "F141–Al123–Cl154": 57, "Cl154–B153–F141": 81, "Al117–F141–B153": 145, "Al123–F141–B153": 97}, "imaginary_wavenumber_per_cm": 72, "bonded_neighbours_Å": {"Al117": "N101 1.83, N107 1.85, N97 1.86, F141 1.93", "Al123": "N102 1.87, N109 1.90, N107 1.91, Cl154 2.16", "F141": "B153 1.38, Al117 1.93", "B153": "F141 1.38, Cl156 1.69, Cl155 1.78", "Cl154": "Al123 2.16"}, "bader_charges_e": {"Al117": 2.52, "Al123": 2.49, "F141": -0.91, "B153": 2.26, "Cl154": -0.8}, "gap_eV": {"r²SCAN+rVV10": 3.56, "HSE06-D3(BJ)": 4.05}, "dipole_e_Å": -3.1, "other_bonds_since_the_reactants": "Al113–Cl155 and Al118–F148 formed, and Al113–F143, Al123–F147 and Al123–F149 parted"}, {"state": "the path's end", "is": "a minimum", "energy_eV": -2.39, "lengths_Å": {"Cl154–Al123": 2.13, "B153–F141": 1.47, "B153–Cl154": 3.83, "F141–Al117": 1.86, "F141–Al123": 3.71}, "bonded_neighbours_Å": {"Al117": "N101 1.84, N107 1.86, N97 1.88, F141 1.86", "Al123": "N102 1.88, N109 1.91, N107 1.91, Cl154 2.13", "F141": "B153 1.47, Al117 1.86", "B153": "F141 1.47, F150 1.47, Cl156 1.74, Cl155 1.90", "Cl154": "Al123 2.13"}, "bader_charges_e": {"Al117": 2.53, "Al123": 2.49, "F141": -0.9, "B153": 2.3, "Cl154": -0.81}, "gap_eV": {"r²SCAN+rVV10": 3.39, "HSE06-D3(BJ)": 3.87}, "dipole_e_Å": -3.38, "other_bonds_since_the_reactants": "Al113–Cl155, Al118–F148 and F150–B153 formed, and Al113–F143, Al123–F147 and Al123–F149 parted"}, {"state": "the surface after the step", "is": "a minimum", "lengths_Å": {"Cl154–Al123": 2.62}, "bonded_neighbours_Å": {"Al117": "N107 1.86, N97 1.87, N101 1.87, Cl154 2.42", "Al123": "N107 1.88, N102 1.89, N109 1.93, F147 1.99, Cl154 2.62", "Cl154": "Al117 2.42, Al113 2.53, Al123 2.62"}, "bader_charges_e": {"Al117": 2.5, "Al123": 2.52, "Cl154": -0.83}, "gap_eV": {"r²SCAN+rVV10": 3.6, "HSE06-D3(BJ)": 4.09}, "band_edges_from_the_vacuum_eV": {"r²SCAN+rVV10": {"highest_filled": -8.82, "lowest_empty": -5.22}, "HSE06-D3(BJ)": {"highest_filled": -9.49, "lowest_empty": -5.4}}, "dipole_e_Å": -3.33, "other_bonds_since_the_reactants": "Al113–Cl154, Al117–Cl154 and Al118–F148 formed, and Al113–F143 and Al123–F149 parted"}, {"state": "the leaving gas", "is": "a molecule of BCl₂F", "lengths_Å": {"B153–F141": 1.31}, "stiff_vibrations_per_cm": [1323], "bonded_neighbours_Å": {"F141": "B153 1.31", "B153": "F141 1.31, Cl156 1.74, Cl155 1.74"}, "bader_charges_e": {"F141": -0.84, "B153": 2.27}, "homo_lumo_gap_eV": {"r²SCAN+rVV10": 6.59, "HSE06-D3(BJ)": 7.53}}]}, "structures": {"about": "Positions in Å of the reacting groups and the atoms that hold them, with the vacuum along +z. The minima and saddles are r²SCAN+rVV10's. The slab is periodic in its plane, so two bonded atoms may be printed a cell apart.", "the path's start": "N97 1.57 4.45 14.43; N101 0.10 7.13 14.39; N102 6.25 7.14 14.53; N107 3.13 7.17 14.46; N109 4.62 4.48 14.46; Al113 3.10 3.53 14.96; Al117 1.60 6.23 14.95; Al123 4.69 6.27 14.99; F141 1.82 5.95 16.77; F150 -0.04 3.87 16.71; B153 2.80 5.39 17.70; Cl154 4.43 6.34 17.30; Cl155 3.05 3.57 17.27; Cl156 2.33 5.62 19.36", "the saddle": "N97 1.57 4.45 14.43; N101 0.08 7.14 14.38; N102 6.26 7.16 14.54; N107 3.13 7.17 14.45; N109 4.63 4.49 14.47; Al113 3.11 3.54 14.91; Al117 1.59 6.25 14.90; Al123 4.70 6.29 15.09; F141 1.65 5.88 16.80; F150 0.04 3.85 16.73; B153 2.12 5.02 17.76; Cl154 4.53 6.43 17.24; Cl155 2.95 3.51 17.31; Cl156 1.76 5.35 19.38", "the path's end": "N97 1.57 4.46 14.43; N101 0.07 7.14 14.38; N102 6.26 7.17 14.54; N107 3.12 7.17 14.45; N109 4.63 4.50 14.48; Al113 3.11 3.54 14.97; Al117 1.58 6.26 14.97; Al123 4.69 6.30 15.10; F141 1.40 5.83 16.77; F150 0.22 3.86 16.77; B153 1.26 4.58 17.52; Cl154 4.53 6.55 17.21; Cl155 2.87 3.59 17.27; Cl156 0.86 4.83 19.19", "the deeper bound state": "N97 1.50 4.46 14.36; N101 0.01 7.12 14.43; N102 6.18 7.15 14.48; N107 3.02 7.13 14.31; N109 4.65 4.55 14.43; Al113 3.08 3.69 14.97; Al116 6.19 8.95 15.02; Al117 1.57 6.22 14.98; Al118 7.75 6.27 14.97; Al123 4.53 6.37 15.09; Al128 9.36 8.97 15.01; F141 6.63 8.72 16.82; F142 7.73 6.69 16.79; F147 4.26 7.86 16.30; B153 7.62 7.95 17.56; Cl154 2.92 5.25 16.81; Cl155 7.20 7.68 19.22; Cl156 9.25 8.89 17.32"}, "notes_on_the_results": {"doubts": ["The slab is undoped, so the field of the crystal's spontaneous polarisation isn't screened by carriers. Its lowest empty level lies at its back, which narrows its gap and can take an adsorbate's electron.", "At the path's start F148 has already moved 1.5 Å, and bonded to a new metal atom. That move's saddle wasn't sought, and may be the higher one.", "The scan of the way into the adduct rose to about the highest given state's energy or above, and the way in from beyond its end wasn't calculated. So a higher saddle further out isn't ruled out."]}, "run_times": ["search for a molecule's low forms with the learned potential OrbMol-v2, 2 runs (4 atoms): 10 to 11 s each on 8 vCPUs (AMD EPYC).", "search for the step's paths with the learned potential PET-MAD and D3(BJ) (156 atoms): 6,055 s on 16 vCPUs (Intel Xeon).", "r²SCAN+rVV10 relaxation, with the learned potential PET-MAD choosing the steps, 13 runs (152 to 156 atoms): 72 to 386 s each on 16 vCPUs (AMD EPYC, Intel Xeon).", "r²SCAN+rVV10 single point, with a search for lower electronic states, 16 runs (152 to 156 atoms): 128 to 517 s each on 16 vCPUs (AMD EPYC, Intel Xeon, Intel Xeon 6975P-C).", "r²SCAN+rVV10 relaxation of a molecule in the DFT code, with the learned potential PET-MAD choosing the steps, 3 runs (4 atoms): 17 to 23 s each on 8 vCPUs (AMD EPYC).", "r²SCAN+rVV10 single point of a molecule in the DFT code, with a search for lower electronic states, 5 runs (4 atoms): 17 to 38 s each on 8 vCPUs (AMD EPYC).", "r²SCAN+rVV10 search for saddles and their ends in the DFT code, with the learned potential PET-MAD choosing the steps, 2 runs (156 atoms): 1,573 to 4,157 s each on 16 vCPUs (AMD EPYC, Intel Xeon).", "rev-vdW-DF2 single point of a molecule in the DFT code, with a search for lower electronic states, 4 runs (4 atoms): 12 to 36 s each on 8 vCPUs (AMD EPYC).", "RPBE single point of a molecule in the DFT code, with a search for lower electronic states, 4 runs (4 atoms): 7 to 18 s each on 8 vCPUs (AMD EPYC).", "HSE06-D3(BJ) single point of a molecule in the DFT code, with a search for lower electronic states, 4 runs (4 atoms): 13 to 36 s each on 8 vCPUs (AMD EPYC).", "ωB97M-V single point of a molecule in the DFT code, with a search for lower electronic states, 4 runs (4 atoms): 33 to 93 s each on 8 vCPUs (AMD EPYC).", "rev-vdW-DF2 single point, with a search for lower electronic states, 4 runs (152 to 156 atoms): 94 to 305 s each on 16 vCPUs (AMD EPYC, Intel Xeon, Intel Xeon 6975P-C).", "RPBE single point, with a search for lower electronic states, 4 runs (152 to 156 atoms): 75 to 283 s each on 16 vCPUs (AMD EPYC, AMD EPYC 9755, Intel Xeon).", "HSE06-D3(BJ) single point, with a search for lower electronic states, 2 runs (152 to 156 atoms): 24 to 26 s each on one H100.", "ωB97M-V single point, with a search for lower electronic states, 3 runs (152 to 156 atoms): 70 to 74 s each on one H100.", "rev-vdW-DF2 single points on 4 structures in the DFT code, with a search for lower electronic states (156 atoms): 446 s on 16 vCPUs (AMD EPYC).", "RPBE single points on 4 structures in the DFT code, with a search for lower electronic states (156 atoms): 347 s on 16 vCPUs (AMD EPYC).", "HSE06-D3(BJ) single points on 4 structures in the DFT code, with a search for lower electronic states (156 atoms): 95 s on one H100.", "ωB97M-V single points on 4 structures in the DFT code, with a search for lower electronic states (156 atoms): 276 s on one H100.", "r²SCAN+rVV10 force constants by finite differences in the DFT code, 5 runs (152 to 156 atoms): 1,365 to 3,484 s each on 16 vCPUs (AMD EPYC, Intel Xeon 6975P-C).", "r²SCAN+rVV10 force constants by finite differences in the DFT code, 2 runs (4 atoms): 57 to 91 s each on 8 vCPUs (AMD EPYC).", "search for bound states with the learned potential PET-MAD and D3(BJ) (156 atoms): 661 s on 16 vCPUs (AMD EPYC).", "HSE06-D3(BJ) single point, with a search for lower electronic states, 2 runs (152 atoms): 786 to 2,345 s each on 16 vCPUs (AMD EPYC, Intel Xeon).", "ωB97M-V single point, with a search for lower electronic states (152 atoms): 5,184 s on 16 vCPUs (Intel Xeon).", "search for low forms with the learned potential PET-MAD and D3(BJ) (152 atoms): 1,236 s on 16 vCPUs (Intel Xeon).", "a run of the DFT code that needed more memory (152 atoms): 1,151 s on 16 vCPUs (AMD EPYC).", "r²SCAN+rVV10 relaxation of a molecule in the DFT code, with the learned potential OrbMol-v2 choosing the steps, 2 runs (4 atoms): 14 to 22 s each on 16 vCPUs (AMD EPYC)."]}